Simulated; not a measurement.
{"formula": "C22H15ClN2", "space_group": "P-1", "property": "electric field gradients and quadrupole couplings", "method": {"name": "r²SCAN+rVV10", "program": "dft", "known_error": "In our tests on 74 crystals, 83 quadrupole couplings of various elements lay typically 10% from the measured ones, and within 25% four times in five, though small ones can be far off."}, "notes": ["The gradients are for atoms at rest. Vzz is the tensor's principal value of largest size. A coupling is the size of eQVzz/h, for the isotope's tabulated quadrupole moment Q (Stone, IAEA, INDC(NDS)-0833, 2021). A site's number counts its element's sites in the structure's order.", "Our tests had no ²H, and no ¹⁴N in a molecule. Where water or a CH₃, NH₃ or NH₄ group turns, a measured coupling is an average, and can be far smaller.", "The remaining notes are on the crystal's structure and ground state.", "In a crystal of molecules, the gap in r²SCAN+rVV10 was typically 35 to 45% narrower than by G₀W₀ in our tests."], "caution": "Some of these results are doubtful; see the notes after them.", "structure": {"cell": {"a": 8.442, "b": 10.098, "c": 10.643, "alpha": 110.88, "beta": 90.3, "gamma": 107.44}, "sites": [["C", "2i", 0.0012, 0.4625, 0.1885], ["C", "2i", 0.0325, 0.5799, 0.3127], ["C", "2i", 0.035, 0.9616, 0.1976], ["C", "2i", 0.0551, 0.8287, 0.7872], ["C", "2i", 0.0805, 0.9622, 0.7676], ["C", "2i", 0.0843, 0.2308, 0.1564], ["C", "2i", 0.1154, 0.3744, 0.1324], ["C", "2i", 0.1245, 0.2473, 0.5709], ["C", "2i", 0.1506, 0.5493, 0.8798], ["C", "2i", 0.1746, 0.0178, 0.1406], ["C", "2i", 0.1742, 0.6424, 0.4186], ["C", "2i", 0.1966, 0.1501, 0.1202], ["C", "2i", 0.2115, 0.4376, 0.7948], ["C", "2i", 0.2283, 0.5483, 0.4656], ["C", "2i", 0.2268, 0.6479, 0.0103], ["C", "2i", 0.2597, 0.7968, 0.4744], ["C", "2i", 0.2638, 0.2082, 0.5801], ["C", "2i", 0.3537, 0.3962, 0.8048], ["C", "2i", 0.3615, 0.6073, 0.568], ["C", "2i", 0.3807, 0.2823, 0.6987], ["C", "2i", 0.3914, 0.8556, 0.5777], ["C", "2i", 0.4415, 0.761, 0.6256], ["H", "2i", 0.0169, 0.8576, 0.2126], ["H", "2i", 0.0331, 0.1959, 0.4817], ["H", "2i", 0.1095, 0.3474, 0.0226], ["H", "2i", 0.1455, 0.7695, 0.7588], ["H", "2i", 0.1633, 0.4286, 0.4223], ["H", "2i", 0.1914, 1.0072, 0.726], ["H", "2i", 0.2445, 0.4459, 0.1742], ["H", "2i", 0.223, 0.8698, 0.4346], ["H", "2i", 0.2648, 0.9591, 0.1115], ["H", "2i", 0.2839, 0.121, 0.4934], ["H", "2i", 0.4024, 0.5333, 0.6035], ["H", "2i", 0.4419, 0.457, 0.8962], ["H", "2i", 0.4561, 0.9755, 0.6213], ["H", "2i", 0.4562, 0.193, 0.2935], ["H", "2i", 0.4915, 0.2512, 0.7063], ["N", "2i", 0.0968, 0.3595, 0.6776], ["N", "2i", 0.2911, 0.7278, 0.1191], ["Cl", "2i", 0.3719, 0.2147, 0.0461]], "relaxed_in": "r²SCAN+rVV10", "starting_structure": "a measured one from the Crystallography Open Database"}, "values": {"sites": {"C1": {"Vzz_1e21_V_per_m2": 1.76, "asymmetry": 0.39}, "C2": {"Vzz_1e21_V_per_m2": 2.45, "asymmetry": 0.54}, "C3": {"Vzz_1e21_V_per_m2": 2.78, "asymmetry": 0.18}, "C4": {"Vzz_1e21_V_per_m2": 2.72, "asymmetry": 0.18}, "C5": {"Vzz_1e21_V_per_m2": 2.97, "asymmetry": 0.06}, "C6": {"Vzz_1e21_V_per_m2": 2.36, "asymmetry": 0.42}, "C7": {"Vzz_1e21_V_per_m2": 0.9, "asymmetry": 0.88}, "C8": {"Vzz_1e21_V_per_m2": -3.05, "asymmetry": 0.08}, "C9": {"Vzz_1e21_V_per_m2": 1.3, "asymmetry": 0.28}, "C10": {"Vzz_1e21_V_per_m2": 2.79, "asymmetry": 0.27}, "C11": {"Vzz_1e21_V_per_m2": 2.23, "asymmetry": 0.64}, "C12": {"Vzz_1e21_V_per_m2": -3.4, "asymmetry": 0.86}, "C13": {"Vzz_1e21_V_per_m2": -2.5, "asymmetry": 0.38}, "C14": {"Vzz_1e21_V_per_m2": 2.91, "asymmetry": 0.18}, "C15": {"Vzz_1e21_V_per_m2": -3.58, "asymmetry": 0.09}, "C16": {"Vzz_1e21_V_per_m2": 2.67, "asymmetry": 0.22}, "C17": {"Vzz_1e21_V_per_m2": 2.46, "asymmetry": 0.02}, "C18": {"Vzz_1e21_V_per_m2": 2.52, "asymmetry": 0.42}, "C19": {"Vzz_1e21_V_per_m2": 3.1, "asymmetry": 0.1}, "C20": {"Vzz_1e21_V_per_m2": 3.05, "asymmetry": 0.18}, "C21": {"Vzz_1e21_V_per_m2": 2.87, "asymmetry": 0.18}, "C22": {"Vzz_1e21_V_per_m2": 3.15, "asymmetry": 0.04}, "H1": {"Vzz_1e21_V_per_m2": 2.9, "asymmetry": 0.05, "isotope": "2H", "quadrupole_coupling_size_MHz": 0.2, "highest_NQR_line_MHz": 0.153}, "H2": {"Vzz_1e21_V_per_m2": 2.81, "asymmetry": 0.09, "isotope": "2H", "quadrupole_coupling_size_MHz": 0.194, "highest_NQR_line_MHz": 0.15}, "H3": {"Vzz_1e21_V_per_m2": 2.67, "asymmetry": 0.04, "isotope": "2H", "quadrupole_coupling_size_MHz": 0.185, "highest_NQR_line_MHz": 0.14}, "H4": {"Vzz_1e21_V_per_m2": 2.82, "asymmetry": 0.07, "isotope": "2H", "quadrupole_coupling_size_MHz": 0.195, "highest_NQR_line_MHz": 0.149}, "H5": {"Vzz_1e21_V_per_m2": 2.85, "asymmetry": 0.06, "isotope": "2H", "quadrupole_coupling_size_MHz": 0.197, "highest_NQR_line_MHz": 0.151}, "H6": {"Vzz_1e21_V_per_m2": 2.91, "asymmetry": 0.06, "isotope": "2H", "quadrupole_coupling_size_MHz": 0.201, "highest_NQR_line_MHz": 0.154}, "H7": {"Vzz_1e21_V_per_m2": 2.68, "asymmetry": 0.04, "isotope": "2H", "quadrupole_coupling_size_MHz": 0.185, "highest_NQR_line_MHz": 0.141}, "H8": {"Vzz_1e21_V_per_m2": 2.88, "asymmetry": 0.07, "isotope": "2H", "quadrupole_coupling_size_MHz": 0.199, "highest_NQR_line_MHz": 0.153}, "H9": {"Vzz_1e21_V_per_m2": 2.83, "asymmetry": 0.05, "isotope": "2H", "quadrupole_coupling_size_MHz": 0.195, "highest_NQR_line_MHz": 0.149}, "H10": {"Vzz_1e21_V_per_m2": 2.94, "asymmetry": 0.06, "isotope": "2H", "quadrupole_coupling_size_MHz": 0.204, "highest_NQR_line_MHz": 0.156}, "H11": {"Vzz_1e21_V_per_m2": 2.86, "asymmetry": 0.06, "isotope": "2H", "quadrupole_coupling_size_MHz": 0.197, "highest_NQR_line_MHz": 0.151}, "H12": {"Vzz_1e21_V_per_m2": 2.95, "asymmetry": 0.07, "isotope": "2H", "quadrupole_coupling_size_MHz": 0.204, "highest_NQR_line_MHz": 0.156}, "H13": {"Vzz_1e21_V_per_m2": 2.85, "asymmetry": 0.06, "isotope": "2H", "quadrupole_coupling_size_MHz": 0.197, "highest_NQR_line_MHz": 0.15}, "H14": {"Vzz_1e21_V_per_m2": 2.9, "asymmetry": 0.06, "isotope": "2H", "quadrupole_coupling_size_MHz": 0.201, "highest_NQR_line_MHz": 0.154}, "H15": {"Vzz_1e21_V_per_m2": 2.8, "asymmetry": 0.06, "isotope": "2H", "quadrupole_coupling_size_MHz": 0.194, "highest_NQR_line_MHz": 0.148}, "N1": {"Vzz_1e21_V_per_m2": -3.51, "asymmetry": 0.01, "isotope": "14N", "quadrupole_coupling_size_MHz": 1.73, "highest_NQR_line_MHz": 1.31}, "N2": {"Vzz_1e21_V_per_m2": -7.43, "asymmetry": 0.49, "isotope": "14N", "quadrupole_coupling_size_MHz": 3.67, "highest_NQR_line_MHz": 3.21}, "Cl": {"Vzz_1e21_V_per_m2": 34.4, "asymmetry": 0.14, "Vzz_axis": "towards a neighbouring C", "isotope": "35Cl", "quadrupole_coupling_size_MHz": 67.9, "highest_NQR_line_MHz": 34.1}}}, "ground_state": {"method": "r²SCAN+rVV10", "program": "dft", "energy_above_hull_meV_per_atom": 237, "magnetic_order": "none"}, "notes_on_the_results": {"notes": ["By Löwdin's projections, Cl's p orbital along the axis of Vzz holds 1.28 electrons, and the two across it 1.93 each on average. These counts move charge from anions to cations, so they compare only between sites with like neighbours, and to about 0.03 electron. In our tests such counts followed large changes of a gradient, but not always those of about 10%.", "Where the asymmetry is near 1, Vzz's sign and axis say little.", "The remaining notes are on the crystal's structure and ground state.", "Its volume ends 7% smaller than in the measured structure from which it began. The calculation leaves out thermal and zero-point expansion."]}, "run_times": {"this_property": ["r²SCAN+rVV10 single point with electric field gradients (80 atoms, 60 k-points): 42 s on 16 vCPUs (Intel Xeon).", "r²SCAN+rVV10 single point (80 atoms, 60 k-points): 58 s on 16 vCPUs (Intel Xeon).", "Together these used 27 vCPU-minutes."]}}